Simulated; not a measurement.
{"formula": "BaH2", "space_group": "Pnma", "property": "a structure, formation energy and energy above competing phases from up to four learned potentials", "method": {"name": "a look by learned potentials, starting from the crystal as relaxed in r²SCAN", "program": "UPET 0.3.1; MACE 0.3.16; ASE 3.30", "run_in": "the learned potential PET-MAD", "as_run": ["Learned potentials relaxed the crystal again, with its symmetry kept, so the structure and all values here come from their relaxations and not from DFT's. They give no moments and no gap. This is PET-MAD's structure."], "in_general": "Up to four learned potentials, and not DFT, relax the crystal, its elements and its likeliest competing phases: PET-MAD 1.6 and PET-OMATPES, which learned r²SCAN, and PET-OMat and MACE-MPA-0, which learned PBE. The first that suits it gives the values. None has dispersion or tells magnetic orders apart. For nine in ten dense, nonmagnetic crystals, volume was within 1% of r²SCAN's, and energy above competing phases within 25 meV per atom. ASE relaxes each structure, and our own scripts compare their energies. A gas is taken as a solid, with a fixed correction to r²SCAN's gas in the potentials that learned that functional."}, "notes": ["potential | learned from | space group | volume (Å³ per atom) | formation energy (eV per atom) | height above the lowest mixture (meV per atom) | height above the formula's lowest other listed structure (meV per atom)", "Fixed settings of the potentials' relaxations of a crystal and its competing phases, unless a run says otherwise: BFGS moves the atoms and the cell together, in steps of up to 0.15 Å, until the forces are under 0.003 eV/Å or ten energies in a row lie within 0.04 meV per atom. It stops after 300 steps, or fewer in a cell of over 20 atoms, and has then settled only if its energy moved by under 2 meV per atom in the last fifth of those steps."], "structure": {"cell": {"a": 6.806, "b": 4.147, "c": 7.867}, "sites": [["Ba", "4c", 0.2394, 0.25, 0.1136], ["H", "4c", 0.3545, 0.25, 0.4292], ["H", "4c", 0.4712, 0.25, 0.8197]], "relaxed_in": "r²SCAN", "starting_structure": "a measured one from the Crystallography Open Database"}, "values": {"volume_in_a_learned_potential_at_its_own_relaxed_structure_in_Å³_per_atom": 18.44, "formation_energy_in_a_learned_potential_at_its_own_relaxed_structures_in_eV_per_atom": -0.655, "energy_above_competing_phases_in_a_learned_potential_at_its_own_relaxed_structures_in_meV_per_atom": -190}, "notes_on_the_results": {"notes": ["Learned potentials relaxed the crystal again, with its symmetry kept, so the structure and all values here come from their relaxations and not from DFT's. They give no moments and no gap. This is PET-MAD's structure.", "Relaxed BaH₂: space group Pnma, 12 atoms in the primitive cell, 18.44 Å³ per atom, 4.18 g/cm³", "{\"group\": \"Pnma\", \"cell\": {\"a\": 6.848, \"b\": 4.137, \"c\": 7.811}, \"sites\": [[\"Ba\", \"4c\", 0.2388, 0.25, 0.1156], [\"H\", \"4c\", 0.3583, 0.25, 0.4318], [\"H\", \"4c\", 0.4684, 0.25, 0.8212]]}", "Neighbours: Ba has 9 H at 2.60 to 2.98 Å. H1 has 4 Ba (3 at 2.60 and 1 at 2.63 Å). H2 has 5 Ba (1 at 2.79, 2 at 2.92 and 2 at 2.98 Å).", "PET-MAD | r²SCAN | Pnma | 18.44 | −0.655 | −190 | −20", "PET-OMATPES | r²SCAN | Pnma | 18.22 | −0.680 | −204 | −21", "PET-OMat | PBE | Pnma | 18.78 | −0.490 | −176 | −18", "MACE-MPA-0 | PBE | Pnma | 18.33 | −0.476 | −155 | −16", "Each potential's energies are on its own scale. It relaxed the elements too, and the listed phases that were likeliest to compete: one compound of another formula and 2 other structures of this formula. In PET-MAD the energy above these competing phases is −190 meV per atom, which is the height above the mixture.", "In each potential, the lowest mixture is 83% Ba₂H₃ (from Alexandria, space group P-4m2) and 17% elemental H (based on a solid in space group Cmce), by atoms. In PET-MAD, PET-OMATPES and PET-OMat, the formula's lowest other listed structure is BaH₂ (structure by analogy, space group P4/nmm). In MACE-MPA-0, it is BaH₂ (from the Materials Project, space group P6_3/mmc).", "Relaxing the crystal took 15 steps in PET-MAD, 20 steps in PET-OMATPES (from PET-MAD's result), 15 steps in PET-OMat and 19 steps in MACE-MPA-0."]}, "run_times": {"this_calculation": ["The learned potentials MACE-MPA-0, PET-MAD, PET-OMat and PET-OMATPES, relaxation in each, 8 runs: from 20 s (4 atoms) to 34 s (12 atoms) on 4 vCPUs (AMD EPYC), summing to 3.6 min."]}}